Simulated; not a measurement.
{"material": "amorphous Ge₂₄As₁₀Te₅₈Se₈", "nominal_atomic_percent": {"As": 10.0, "Ge": 24.0, "Se": 8.0, "Te": 58.0}, "how_its_cells_were_made": "A learned potential (a NEP) cooled 6 melts of about 100 atoms (starting temperature 1200 K) at 0.7 K/ps, under 0.3 GPa, and another, PET-MAD, annealed them. VASP, in r²SCAN+rVV10 without spin, then relaxed each glass's atoms and volume at 0 K. The melts were cooled under a load, which was chosen to bring six trial glasses near their measured densities. So fast a quench leaves more disorder than a real glass has, and the composition may really crystallise or unmix.", "cell": "Number 1 of 6. One cell's values scatter about the glass's.", "atoms_in_the_cell": {"As": 10, "Ge": 24, "Se": 8, "Te": 58}, "structure": {"method": "A learned potential's quench, last relaxed in r²SCAN+rVV10 by our DFT code.", "cubic_cell_side_angstrom": 14.973, "positions_angstrom": {"As": [[11.53, 14.03, 12.57], [8.19, 6.36, 10.49], [12.68, 0.17, 10.69], [10.38, 2.2, 14.96], [2.7, 1.41, 1.61], [11.64, 7.81, 4.64], [6.65, 1.9, 4.34], [3.41, 14.49, 3.05], [12.23, 3.38, 11.96], [0.09, 14.47, 10.98]], "Ge": [[6.85, 9.94, 3.53], [12.18, 5.2, 6.89], [7.82, 14.05, 7.8], [5.64, 5.4, 12.91], [6.29, 5.84, 8.99], [9.24, 9.79, 14.5], [12.97, 0.28, 14.15], [9.47, 5.9, 13.9], [3.69, 9.59, 1.89], [8.47, 1.62, 1.46], [14.63, 10.32, 5.63], [7.91, 2.77, 8.77], [4.43, 7.5, 4.4], [5.79, 0.08, 2.79], [13.62, 6.2, 0.19], [13.93, 6.97, 4.08], [13.82, 3.94, 10.09], [5.93, 12.49, 0.68], [3.12, 1.06, 4.98], [2.6, 10.76, 13.21], [9.49, 7.97, 9.14], [5.81, 10.4, 12.52], [0.21, 12.07, 10.31], [11.04, 8.08, 2.27]], "Se": [[7.12, 13.02, 2.83], [4.19, 12.24, 12.26], [5.91, 9.83, 1.11], [4.45, 2.94, 4.42], [7.57, 3.48, 2.72], [11.55, 0.39, 1.06], [14.18, 5.29, 2.48], [0.37, 10.75, 12.31]], "Te": [[12.05, 10.35, 5.11], [7.07, 10.35, 6.69], [9.35, 1.13, 7.36], [2.97, 1.44, 12.28], [7.87, 3.91, 13.49], [11.57, 9.54, 13.34], [14.18, 2.55, 13.55], [1.99, 11.19, 0.78], [11.75, 6.0, 12.46], [9.5, 0.37, 3.62], [10.34, 4.69, 5.05], [3.04, 14.8, 14.48], [12.49, 2.93, 8.06], [14.73, 13.63, 0.25], [13.18, 13.77, 4.5], [6.23, 1.57, 10.43], [0.83, 2.28, 4.91], [3.92, 3.88, 14.29], [6.29, 0.7, 0.3], [12.85, 11.19, 9.46], [3.53, 14.81, 7.28], [3.89, 8.52, 13.1], [2.11, 11.3, 8.63], [4.71, 7.81, 8.24], [0.47, 12.81, 5.73], [0.99, 7.32, 14.14], [4.03, 10.13, 4.49], [0.45, 0.56, 8.59], [11.95, 7.36, 8.38], [10.18, 5.77, 1.47], [4.8, 4.38, 10.56], [9.52, 10.21, 2.11], [6.9, 7.17, 3.79], [6.55, 4.16, 7.04], [3.01, 6.94, 2.16], [13.07, 8.9, 0.73], [14.64, 6.4, 10.38], [9.74, 4.42, 9.68], [8.65, 8.11, 6.67], [5.13, 5.35, 1.43], [9.59, 0.84, 12.76], [9.45, 10.31, 10.37], [1.39, 5.26, 12.39], [5.8, 13.66, 6.17], [0.21, 1.06, 2.45], [0.46, 8.99, 3.5], [14.67, 5.89, 6.31], [0.75, 9.09, 7.7], [7.68, 7.83, 13.87], [3.44, 6.2, 6.39], [6.7, 10.19, 10.04], [11.88, 13.66, 8.69], [7.51, 13.98, 10.36], [1.25, 3.0, 9.54], [9.21, 12.16, 6.63], [11.37, 2.47, 3.74], [7.9, 11.94, 13.74], [13.07, 12.37, 2.11]]}}, "density": {"method": "The volume that VASP's r²SCAN+rVV10 gave after the learned potential's quench.", "known_error": "It was about 4% under the measured density in 32 chalcogenide glasses and films.", "g_per_cm3": 5.21}, "thermal_conductivity": {"method": "Calculated by the harmonic theory of Allen and Feldman, in r²SCAN+rVV10 without spin, by our plane-wave PAW DFT code. That relaxed the cell's atoms again at its volume, to 0.003 eV/Å, and found its force constants by perturbation theory, at 300 eV and Γ. They were interpolated to 4×4×4 wavevectors. The long-ranged forces of the Born charges are left out in this cell, where the filled and empty levels at that k-point, which may be a defect's, lie within 0.5 eV, and the levels there are smeared by 0.05 eV. A mode's diffusivity sums its couplings to the others by the heat flux, and we gave that sum's delta function a Gaussian's standard deviation of 0.3 meV, which is four spacings of the lower half of the modes. The modes have Bose–Einstein statistics, and the structure is frozen at every temperature. Anharmonicity, the long free paths of sound waves, any electrons' heat and a film's interfaces are left out.", "known_error": "It usually reads low, and it failed its check on changes. For about 35 chalcogenide glasses and films at room temperature, it gave a median of about 0.75 of the measured value, and 0.6 to 1.15 for eight in ten. Most bulk selenides read about 0.7, as did Ge₂Sb₂Te₅, the best-measured film, while one laboratory's films and two Te-rich glasses mostly read high. It followed the changes among bulk Ge–Ga–Se glasses, but among like tellurides it did worse than assuming none. Other temperatures are unchecked, and many such glasses soften or crystallise below 600 K.", "at_300_k_w_per_m_k": 0.121, "along_x_y_and_z_at_300_k_w_per_m_k": [0.123, 0.112, 0.129], "by_temperature_w_per_m_k": {"100 K": 0.115, "150 K": 0.119, "200 K": 0.12, "250 K": 0.121, "300 K": 0.121, "400 K": 0.122, "500 K": 0.122, "600 K": 0.122}}, "run_times": ["r²SCAN+rVV10 relaxation, perturbation theory and Allen–Feldman sums in our DFT code (100 atoms): 2,760 s on 16 vCPUs (AMD EPYC)."]}